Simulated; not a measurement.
{"formula": "Cu2HgSiSe2S2", "space_group": "Fmm2", "property": "second-order optical susceptibility", "method": {"name": "r²SCAN perturbation theory to third order, for the electrons at low frequency with the ions held", "program": "The DFT code, with our own scripts for the figures over directions", "known_error": "The error of these figures isn't known, since our tests against measurement counted no such run."}, "notes": ["The response has local fields but no excitons, and keeps r²SCAN's own gap, which is about 0.5 eV on its k-mesh, though a mesh can miss the band edges.", "Copper's filled 3d levels lie too high in r²SCAN, which often makes the gap far too narrow, so the electrons' response may be several times too large.", "The values leave out spin–orbit coupling.", "The remaining notes are on the crystal's structure and ground state.", "r²SCAN puts Cu's and Ag's filled d levels too high, so such a compound's gap is typically 0.6 to 1.1 eV too narrow, and can close."], "caution": "Some of these results are doubtful; see the notes after them.", "structure": {"cell": {"a": 7.92, "b": 7.962, "c": 10.574}, "sites": [["Cu", "8b", 0.25, 0.25, 0], ["Hg", "4a", 0, 0, 0.2376], ["Si", "4a", 0, 0, 0.7272], ["Se", "8c", 0, 0.2195, 0.8681], ["S", "8d", 0.2167, 0, 0.6043]], "relaxed_in": "r²SCAN", "starting_structure": "a calculated one from the Open Quantum Materials Database"}, "values": {"powder_d_pm_per_V": null, "largest_d_with_pump_and_harmonic_polarised_alike_pm_per_V": null}, "ground_state": {"method": "r²SCAN", "program": "dft", "energy_above_hull_meV_per_atom": 23, "magnetic_order": "none"}, "notes_on_the_results": {"notes": ["This run failed a check, so its figures are only in these notes, as calculated, and aren't given as values. In r²SCAN the least direct gap is only 0.53 eV, under our limit of 0.7 eV, below which a response of third order depends strongly on the gap, and may not be converged.", "d = χ⁽²⁾/2 in pm/V, with x, y and z along a, b and c: d₃₂ = +167, d₃₃ = +54.1, d₃₁ = +15.6, and symmetry gives the rest.", "Kurtz and Perry's root mean square over orientations, as for a powder, is 118 pm/V. With the pump and its harmonic polarised alike, d reaches 205 pm/V, at θ = 52° from z and φ = 90° from x.", "The electrons' refractive index at low frequency is 3.024 for light polarised along a, 3.267 along b and 2.964 along c. Miller's ratio, the powder's d over the cube of the mean susceptibility of 8.53, is 0.190 pm/V. The run bounds its own numerical error at 0.13 pm/V in an entry of d."]}, "run_times": {"this_property": ["r²SCAN DFPT Raman tensors and χ⁽²⁾ with their ground state (8 atoms, 4×4×4 k-mesh, 8×8×8 k-mesh for the density and further k-points of its own for the field's response): 18 min on 16 vCPUs (AMD EPYC)."]}}